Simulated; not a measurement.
{"formula": "Li2Sc2USe6", "space_group": "C2/m", "property": "orbital make-up of the electronic states", "method": {"name": "r²SCAN, with Löwdin's projections of the states", "program": "our DFT code", "known_error": "In our tests on 61 crystals, our DFT code and VASP agreed within 0.05 eV on a centre and 1 point on a share nine times in ten, but another choice of orbitals often changes a share by 10 to 60% of itself, and typically moves a centre by 0.1 eV, or by 0.3 for an early metal's d and 0.7 for a metal's p."}, "notes": ["Our DFT code projects the states on free atoms' orbitals, made orthogonal by Löwdin's method, and our own script averages over energy, so counts and shares are approximate.", "A shell's centre is the mean energy of the middle 80% of its filled states, over all its element's atoms, and its marks are the means around their 10% and 90% points. Its count includes its share of the bonds, so a formally empty shell has one too.", "In reality the 5f states of U are much changed by spin–orbit coupling and by correlation, which are left out, so their figures are only a rough guide.", "The shares of the highest filled and the lowest empty state are means over any states that are degenerate with them. Those within 0.3 eV can differ, since a flatter band nearby can outweigh that state.", "The rest of the states lies in shells that aren't named, such as most elements' outer s, or in no orbital, as between the atoms. Most metals' empty p shells aren't projected on, so their neighbours' counts and shares take in part of that weight.", "The d shells of Sc and U are wide enough to take in part of the neighbours' states, so their weight in the filled states can be too high.", "These states are calculated without spin–orbit coupling, which would split Se 4p.", "The remaining notes are on the crystal's structure and ground state.", "A partly filled 5f shell has several states in r²SCAN, and a calculation can end in one that is up to 0.1 eV per atom above the lowest, with another gap and another ranking of the magnetic orders.", "The ground state's moments on uranium are the spins alone, without the orbital moments that spin–orbit coupling brings. The real moments on uranium, and their order, may be quite different, or they may vanish.", "r²SCAN puts the filled 5f levels of uranium too high and the empty ones too low, so the real gap may be much wider than r²SCAN's.", "r²SCAN can choose the wrong magnetic order, or give one to a crystal that really has none."], "caution": "The crystal's structure or ground state is in some doubt; see the notes after the results.", "values": {"filled_shells": {"Sc 3d": {"electrons_per_atom": 1.6, "centre_eV": null, "lower_mark_eV": null, "upper_mark_eV": -1.6}, "U 6d": {"electrons_per_atom": 2.4, "centre_eV": null, "lower_mark_eV": null, "upper_mark_eV": -2.0}, "U 5f": {"electrons_per_atom": 2.9, "centre_eV": -0.61, "lower_mark_eV": -2.2, "upper_mark_eV": 0.0}, "Se 4p": {"electrons_per_atom": 4.7, "centre_eV": -2.51, "lower_mark_eV": -3.9, "upper_mark_eV": -1.3}}, "shares_within_0.3_eV_of_the_valence_band_top_percent": {"U 5f": 85, "Se 4p": 11, "Sc 3d": 3, "the rest": 1}, "shares_within_0.3_eV_of_the_conduction_band_bottom_percent": {"U 5f": 72, "Sc 3d": 14, "Se 4p": 11, "U 6d": 1, "the rest": 3}, "shares_of_the_highest_filled_state_percent": {"U 5f": 86, "Se 4p": 12, "Sc 3d": 1, "the rest": 1}, "shares_of_the_lowest_empty_state_percent": {"U 5f": 74, "Sc 3d": 17, "Se 4p": 6, "the rest": 3}}, "structure": {"cell": {"a": 6.822, "b": 11.926, "c": 6.826, "beta": 109.56}, "sites": [["Li", "4g", 0, 0.1678, 0], ["Sc", "4h", 0, 0.3332, 0.5], ["U", "2c", 0, 0, 0.5], ["Se", "4i", 0.2622, 0, 0.2586], ["Se", "8j", 0.2494, 0.1743, 0.7407]], "relaxed_in": "r²SCAN", "starting_structure": "a calculated one from the Alexandria database"}, "ground_state": {"method": "r²SCAN", "program": "our DFT code", "energy_above_hull_meV_per_atom": 21, "magnetic_order": "antiferromagnetic"}, "notes_on_the_results": {"notes": ["Part of Sc 3d lies far down, among the s bands, which pull its lower mark down to −8.2 eV, and can pull its centre too, which comes out at −2.67 eV, so neither is given as a value.", "Part of U 6d lies far down, among the s bands, which pull its lower mark down to −12.7 eV, and can pull its centre too, which comes out at −4.40 eV, so neither is given as a value.", "Energies are from the valence-band top, and states are counted down to −12 eV, or −17 for Sc 3d, U 6d and Se 4p. A shell may have gaps between its marks, so its centre is a mean and needn't be a level. Weight in a distant band can pull a mark far out, and the centre too.", "The remaining notes are on the crystal's structure and ground state.", "In its magnetic order, a distortion strains the crystal by up to 0.3%, which is averaged out in the structure that is given."]}, "run_times": {"this_property": ["Our DFT code, r²SCAN single point with density of states (22 atoms, 60 k-points, 432-point k-mesh for the density of states, spin-polarised): 11 min on 16 vCPUs (Intel Xeon)."]}}